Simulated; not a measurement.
{"material": "Ni2Si", "structure_type": "δ phase", "space_group": "Pnma (62)", "method": "Plane-wave PAW DFT, on a perfect, fully ordered crystal. r²SCAN, PBEsol and RPBE each relaxed it at 0 K within its space group, and searched its primitive cell for a lower electronic or magnetic state. Each keeps its own lattice. The main method is r²SCAN, whose lattice and moments any further method takes, with no such search. Spin–orbit coupling is left out unless it's named. The linearised Boltzmann equation was solved with harmonic phonons and their couplings from density-functional perturbation theory. It leaves out thermal expansion, anharmonicity, defects, and scattering by other electrons or by spins. A mean resistivity is that of the mean conductivity. A mean free path is the Fermi surface's ρλ over the resistivity, unless it's weighted by the current.", "lab_check": "This method missed its lab check. At room temperature the main method differed from the measured phonon-limited resistivities of 10 compounds by a factor of 1.6 on average (7 too low). Studies of one compound can differ by 70%. It differed from 16 less certain values, most of which include defects' resistance, by a factor of 1.9 on average (15 too low).", "conventional_cell_by_method": {"r²SCAN": {"a_A": 4.9316, "b_A": 3.6976, "c_A": 7.0088}, "PBEsol": {"a_A": 4.9138, "b_A": 3.6998, "c_A": 7.0074}, "RPBE": {"a_A": 5.068, "b_A": 3.7582, "c_A": 7.125}}, "primitive_cell_in_r²SCAN": {"vectors_A": [[4.9316, 0.0, 0.0], [0.0, 3.6976, 0.0], [0.0, 0.0, 7.0088]], "fractional_sites": [["Si", 0.7902, 0.25, 0.1144], ["Si", 0.2098, 0.75, 0.8856], ["Si", 0.2902, 0.25, 0.3856], ["Si", 0.7098, 0.75, 0.6144], ["Ni", 0.9576, 0.25, 0.794], ["Ni", 0.0424, 0.75, 0.206], ["Ni", 0.4576, 0.25, 0.706], ["Ni", 0.5424, 0.75, 0.294], ["Ni", 0.8293, 0.25, 0.4401], ["Ni", 0.1707, 0.75, 0.5599], ["Ni", 0.3293, 0.25, 0.0599], ["Ni", 0.6707, 0.75, 0.9401]]}, "by_method": {"r²SCAN": {"resistivity_uohm_cm": {"295 K": {"along a": 17.4, "along b": 16.6, "along c": 20.0, "mean": 17.9}, "373 K": {"along a": 22.3, "along b": 21.1, "along c": 25.3, "mean": 22.7}, "673 K": {"along a": 39.8, "along b": 36.0, "along c": 43.5, "mean": 39.5}}, "at_295_K": {"mean_free_path_nm": {"along a": 6.1, "along b": 6.86, "along c": 6.22}, "current_weighted_mean_free_path_nm": {"along a": 7.25, "along b": 8.1, "along c": 6.84}}, "on_the_0_K_Fermi_surface": {"electron_phonon_coupling": 0.316, "transport_coupling": {"along a": 0.333, "along b": 0.328, "along c": 0.342}, "log_mean_phonon_meV": 17.7, "squared_plasma_energy_eV2": {"along a": 19.9, "along b": 20.5, "along c": 17.8}}}, "PBEsol": {"resistivity_uohm_cm": {"295 K": {"along a": 17.4, "along b": 15.7, "along c": 19.1, "mean": 17.3}, "373 K": {"along a": 22.3, "along b": 20.0, "along c": 24.2, "mean": 22.0}, "673 K": {"along a": 40.1, "along b": 34.4, "along c": 42.1, "mean": 38.6}}, "at_295_K": {"mean_free_path_nm": {"along a": 6.1, "along b": 7.0, "along c": 6.46}, "current_weighted_mean_free_path_nm": {"along a": 7.23, "along b": 8.25, "along c": 7.07}}, "on_the_0_K_Fermi_surface": {"electron_phonon_coupling": 0.283, "transport_coupling": {"along a": 0.303, "along b": 0.301, "along c": 0.309}, "log_mean_phonon_meV": 18.4, "squared_plasma_energy_eV2": {"along a": 18.7, "along b": 20.3, "along c": 17.2}}}, "RPBE": {"resistivity_uohm_cm": {"295 K": {"along a": 20.0, "along b": 19.7, "along c": 23.5, "mean": 20.9}, "373 K": {"along a": 25.4, "along b": 24.6, "along c": 29.2, "mean": 26.2}, "673 K": {"along a": 44.9, "along b": 41.2, "along c": 49.5, "mean": 44.9}}, "at_295_K": {"mean_free_path_nm": {"along a": 5.54, "along b": 6.15, "along c": 5.49}, "current_weighted_mean_free_path_nm": {"along a": 6.64, "along b": 7.33, "along c": 6.14}}, "on_the_0_K_Fermi_surface": {"electron_phonon_coupling": 0.331, "transport_coupling": {"along a": 0.344, "along b": 0.341, "along c": 0.36}, "log_mean_phonon_meV": 15.5, "squared_plasma_energy_eV2": {"along a": 17.7, "along b": 17.9, "along c": 15.7}}}}, "mean_resistivity_at_295_K": {"range_across_methods_as_percent_of_their_mean": 19.0, "over_copper's_in_the_same_functional": {"r²SCAN": 10.8, "PBEsol": 10.7, "RPBE": 11.2}}, "convergence_in_r²SCAN_at_295_K": {"meshes": {"electrons": [12, 16, 8], "phonons": [3, 4, 2], "scattering": [12, 16, 8]}, "compared_with": {"electrons": [20, 24, 12], "phonons": [5, 6, 3], "scattering": [18, 24, 12]}, "largest_change_of_the_resistivity_along_an_axis_percent": 0.1}, "run_times": ["r²SCAN relaxation of the crystal, with a search for lower electronic states, in the DFT code (12 atoms): 155 s on 16 vCPUs (AMD EPYC).", "PBEsol relaxation of the crystal, with a search for lower electronic states, in the DFT code (12 atoms): 88 s on 32 vCPUs (AMD EPYC).", "RPBE relaxation of the crystal, with a search for lower electronic states, in the DFT code (12 atoms): 70 s on 32 vCPUs (AMD EPYC).", "r²SCAN phonons and phonon-limited resistivity, in the DFT code, 2 runs (12 atoms): 3,126 to 3,208 s each on 32 vCPUs (AMD EPYC).", "PBEsol phonons and phonon-limited resistivity, in the DFT code, 2 runs (12 atoms): 1,560 to 1,800 s each on 32 vCPUs (AMD EPYC).", "RPBE phonons and phonon-limited resistivity, in the DFT code, 2 runs (12 atoms): 1,665 to 2,089 s each on 32 vCPUs (AMD EPYC).", "phonons and phonon-limited resistivity in the DFT code, with no result as it passed its time limit: 18,004 s on 32 vCPUs (AMD EPYC).", "r²SCAN phonons and phonon-limited resistivity, in the DFT code (12 atoms): 791 s on one H200."]}